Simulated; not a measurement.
{"formula": "LiBa4Ta3O12", "space_group": "P6_3mc", "property": "relaxed structure and ground state", "method": {"name": "PBE", "program": "dft", "in_general": "The crystal is relaxed with density functional theory in a plane-wave PAW code, using PBE, a GGA functional, with spin. DFT starts from a learned potential's guess (PET-MAD or PET-OMat) where that lies near the starting structure, and from the starting structure too where the guess goes far. A few collinear magnetic orders are tried wherever a moment survives, and the relaxation keeps the starting symmetry unless such an order lowers it. All this is at 0 K, for perfectly ordered crystals, without zero-point energy, spin–orbit coupling, a Hubbard U or long-range dispersion forces."}, "structure": {"cell": {"a": 5.839, "c": 19.293}, "sites": [["Li", "2a", 0, 0, 0.0245], ["Ba", "2a", 0, 0, 0.1867], ["Ba", "2b", "1/3", "2/3", 0.0437], ["Ba", "2b", "1/3", "2/3", 0.4413], ["Ba", "2b", "1/3", "2/3", 0.8202], ["Ta", "2a", 0, 0, 0.3799], ["Ta", "2b", "1/3", "2/3", 0.25], ["Ta", "2b", "1/3", "2/3", 0.6235], ["O", "6c", 0.1693, 0.8307, 0.3108], ["O", "6c", 0.1734, 0.8266, 0.5718], ["O", "6c", 0.1592, 0.8408, 0.9318], ["O", "6c", 0.4988, 0.5012, 0.1931]], "relaxed_in": "PBE", "starting_structure": "a measured one from the Crystallography Open Database", "before_relaxation": {"space_group": "P6_3mc", "cell": {"a": 5.802, "c": 19.085}, "sites": [["Li", "2a", 0, 0, 0], ["Ba", "2a", 0, 0, 0.1875], ["Ba", "2b", "1/3", "2/3", 0.0625], ["Ba", "2b", "1/3", "2/3", 0.4375], ["Ba", "2b", "1/3", "2/3", 0.8125], ["Ta", "2a", 0, 0, 0.375], ["Ta", "2b", "1/3", "2/3", 0.25], ["Ta", "2b", "1/3", "2/3", 0.625], ["O", "6c", 0.1667, 0.8333, 0.3125], ["O", "6c", 0.1667, 0.8333, 0.5625], ["O", "6c", 0.1667, 0.8333, 0.9375], ["O", "6c", 0.5, 0.5, 0.1875]]}}, "values": {"volume_Å3_per_atom": 14.24, "density_g_per_cm3": 7.53, "formation_energy_eV_per_atom": -2.966, "band_gap_eV": 3.23, "least_direct_gap_eV": 3.23, "magnetic_order": "none"}, "measured": ["The calculation began from the structure of COD 1528754 (Negas et al., Journal of Solid State Chemistry, 1973)."], "notes_on_the_results": {"notes": ["Relaxed LiBa₄Ta₃O₁₂: space group P6_3mc, 40 atoms in the primitive cell, 14.24 Å³ per atom, 7.53 g/cm³", "Neighbours: Li has 6 O (3 at 1.98 and 3 at 2.41 Å) [LiO₆ octahedron, uneven bonds, angles 71 to 100°]. Ba1 and Ba4 have 12 O at 2.78 to 2.98 Å [BaO₁₂ cuboctahedron]. Ba2 has 12 O (3 at 2.79, 6 at 2.97 and 3 at 3.33 Å) [BaO₁₂ cuboctahedron]. Ba3 has 12 O (6 at 2.93, 3 at 2.99 and 3 at 3.02 Å) [BaO₁₂ anticuboctahedron]. Ta1 and Ta3 have 6 O (3 at 1.90 and 3 at 2.16 to 2.17 Å) [TaO₆ octahedron, uneven bonds, angles 86 to 95°]. Ta2 has 6 O (3 at 2.00 and 3 at 2.03 Å) [TaO₆ octahedron]. O1 and O4 have 2 Ta at 2.00 to 2.17 Å (175 to 177° apart) and 4 Ba at 2.92 to 3.33 Å. O2 has 1 Ta at 1.90 Å, 1 Li at 1.98 Å and 4 Ba (1 at 2.83, 2 at 2.97 and 1 at 2.99 Å). O3 has 1 Ta at 1.90 Å, 1 Li at 2.41 Å and 4 Ba (1 at 2.78, 1 at 2.79 and 2 at 2.93 Å). The shortest Li–Ta distance is 2.79 Å, Li–Ba 3.13 Å, Ba–Ta 3.52 Å and Ba–Ba 3.91 Å.", "DFT ends in this structure both from the starting structure and from a learned potential's guess.", "Formation energy: −2.966 eV per atom, from bcc Li (space group Im-3m), bcc Ba (space group Im-3m), bcc Ta (space group Im-3m) and O₂ molecules.", "Magnetism: no moments survive from a start with parallel spins.", "Band gap (PBE): 3.23 eV, direct, at Γ."]}, "run_times": {"this_calculation": ["The learned potential PET-MAD, first guess at the structure, which DFT may not use (40 atoms): 11 s on 4 vCPUs (Intel Xeon).", "PBE single point, 3 runs (40 atoms): from 47 s (98 k-points) to 2.0 min (32 k-points, spin-polarised) on 4 vCPUs (AMD EPYC), summing to 4.7 min.", "PBE relaxation (40 atoms, 32 k-points, 7 steps): 17 s on 16 vCPUs (Intel Xeon).", "PBE relaxation (40 atoms, 16 k-points, 8 steps): 81 s on 4 vCPUs (AMD EPYC).", "PBE single point with band energies (40 atoms, 32 k-points, bands at 40 k-points): 49 s on 16 vCPUs (AMD EPYC).", "PBE single point with band energies (40 atoms, 32 k-points, bands at 4 k-points): 59 s on 4 vCPUs (AMD EPYC).", "Together these used 47 vCPU-minutes."]}}